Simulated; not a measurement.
{"series": "Permittivity and gap: anatase TiO₂ with n times 1 Bi for Ti and 1 F for O, in the lowest arrangement found, stress-free", "what_changes": "the share", "about": "These values are gathered from the members' own records, and the series may have further members that aren't given here. A pair of members is compared in the methods that have both. The methods disagree on it if two put it in opposite orders, each by more than any stated margin, and it's otherwise too close to tell if one is within that margin. Signs are counted likewise. A percentage is null where the mean size is within the margin. Agreement between methods doesn't show that they're right.", "quantities": [{"quantity": "1000 over the mean static permittivity", "methods_and_checks": [{"for": ["n = 0"], "about": "DFT in VASP at 0 K, in small ordered cells, from structures that the learned potential PET-MAD proposed. Each functional has its own relaxations. A ferroelectric cell's permittivity is that of one frozen domain. So a dopant or strain that makes it more polar can lower it here, and yet raise it at room temperature, by bringing the Curie point nearer. No such permittivity has a check against measurements. Of the checks against measurements that bear on such cells, r²SCAN+rVV10 passed 1 and missed 2, as the members' records say."}, {"for": ["n = 1 in 16 formula units, Ti₁₅BiO₃₁F", "n = 1 in 8 formula units, Ti₇BiO₁₅F"], "about": "DFT in VASP at 0 K, in small ordered cells, from structures that the learned potential PET-MAD proposed. Each functional has its own relaxations. A ferroelectric cell's permittivity is that of one frozen domain. So a dopant or strain that makes it more polar can lower it here, and yet raise it at room temperature, by bringing the Curie point nearer. No such permittivity has a check against measurements. Of the checks against measurements that bear on such cells, r²SCAN+rVV10 passed 1 and missed 3, as the members' records say. It missed the check of changes with doping and alloying. A doped cell is one arrangement in one shape of cell, either of which can decide the sign of a change."}], "members": [{"member": "n = 0", "r²SCAN+rVV10": 21.0, "PBEsol": 19.3, "LDA": 22.4}, {"member": "n = 1 in 16 formula units, Ti₁₅BiO₃₁F", "note": "By formal charges, its ions' shifts give a polarisation in µC/cm² of 2.9 in r²SCAN+rVV10, 2 in PBEsol and 3.3 in the LDA. The anatase cell ends in another form in PBEsol than in the LDA, so their values are for different structures, in which some distances differ by about 0.5 Å or more, even at one volume. Its own record lists a doubt.", "r²SCAN+rVV10": 21.1, "PBEsol": 20.9, "LDA": 18.5}, {"member": "n = 1 in 8 formula units, Ti₇BiO₁₅F", "note": "By formal charges, its ions' shifts give a polarisation in µC/cm² of 7.2 in r²SCAN+rVV10, 6.9 in PBEsol and 7.5 in the LDA. Its own record lists a doubt.", "r²SCAN+rVV10": 11.4, "PBEsol": 15.5, "LDA": 19.7}], "agreement": {"margin": 0.4, "all methods": {"on_each_member's_sign": {"agree": 3, "disagree": 0}, "on_each_pair's_order": {"agree": 1, "disagree": 2}}, "PBEsol against r²SCAN+rVV10": {"on_each_member's_sign": {"agree": 3, "disagree": 0}, "on_each_pair's_order": {"agree": 2, "disagree": 0, "too_close_to_tell": 1}, "mean_difference": 0.733, "mean_absolute_difference_as_percent_of_the_mean_size": 11.2, "mean_absolute_difference_in_changes_between_members_as_percent_of_their_mean_size": 59.8}, "LDA against r²SCAN+rVV10": {"on_each_member's_sign": {"agree": 3, "disagree": 0}, "on_each_pair's_order": {"agree": 1, "disagree": 1, "too_close_to_tell": 1}, "mean_difference": 2.37, "mean_absolute_difference_as_percent_of_the_mean_size": 23.0, "mean_absolute_difference_in_changes_between_members_as_percent_of_their_mean_size": 112.4}}}, {"quantity": "the permittivity between fields of ±1 MV/cm along the most polarisable axis", "methods_and_checks": [{"for": ["n = 0"], "about": "DFT in VASP at 0 K, in small ordered cells, from structures that the learned potential PET-MAD proposed. Each functional has its own relaxations. Of the checks against measurements that bear on such cells, r²SCAN+rVV10 passed none and missed 1, as the members' records say."}, {"for": ["n = 1 in 16 formula units, Ti₁₅BiO₃₁F", "n = 1 in 8 formula units, Ti₇BiO₁₅F"], "about": "DFT in VASP at 0 K, in small ordered cells, from structures that the learned potential PET-MAD proposed. Each functional has its own relaxations. Of the checks against measurements that bear on such cells, r²SCAN+rVV10 passed none and missed 1, as the members' records say. A doped cell is one arrangement in one shape of cell, either of which can decide the sign of a change."}], "members": [{"member": "n = 0", "r²SCAN+rVV10": 57.3, "PBEsol": 62.6, "LDA": 53.1}, {"member": "n = 1 in 16 formula units, Ti₁₅BiO₃₁F", "note": "The field switches it in r²SCAN+rVV10. The anatase cell ends in another form in PBEsol than in the LDA, so their values are for different structures, in which some distances differ by about 0.5 Å or more, even at one volume. Its own record lists a doubt.", "r²SCAN+rVV10": 92.8, "PBEsol": 59.8, "LDA": 77.1}, {"member": "n = 1 in 8 formula units, Ti₇BiO₁₅F", "note": "The field switches it in PBEsol. Its own record lists a doubt.", "r²SCAN+rVV10": 106.0, "PBEsol": 127.0, "LDA": 80.9}], "agreement": {"margin": 2.4, "all methods": {"on_each_member's_sign": {"agree": 3, "disagree": 0}, "on_each_pair's_order": {"agree": 2, "disagree": 1}}, "PBEsol against r²SCAN+rVV10": {"on_each_member's_sign": {"agree": 3, "disagree": 0}, "on_each_pair's_order": {"agree": 2, "disagree": 1}, "mean_difference": -2.23, "mean_absolute_difference_as_percent_of_the_mean_size": 23.2, "mean_absolute_difference_in_changes_between_members_as_percent_of_their_mean_size": 110.9}, "LDA against r²SCAN+rVV10": {"on_each_member's_sign": {"agree": 3, "disagree": 0}, "on_each_pair's_order": {"agree": 3, "disagree": 0}, "mean_difference": -15.0, "mean_absolute_difference_as_percent_of_the_mean_size": 17.6, "mean_absolute_difference_in_changes_between_members_as_percent_of_their_mean_size": 42.9}}}, {"quantity": "the gap, in eV", "methods_and_checks": [{"for": ["n = 0"], "about": "DFT in VASP at 0 K, in small ordered cells, from structures that the learned potential PET-MAD proposed. Each functional has its own relaxations, but for the hybrids and any G₀W₀, which are on the r²SCAN+rVV10 structures. Of the checks against measurements that bear on such cells, HSE06 passed 1 and missed none, as the members' records say."}, {"for": ["n = 1 in 16 formula units, Ti₁₅BiO₃₁F", "n = 1 in 8 formula units, Ti₇BiO₁₅F"], "about": "DFT in VASP at 0 K, in small ordered cells, from structures that the learned potential PET-MAD proposed. Each functional has its own relaxations, but for the hybrids and any G₀W₀, which are on the r²SCAN+rVV10 structures. Of the checks against measurements that bear on such cells, HSE06 passed 1 and missed none, as the members' records say. A doped cell is one arrangement in one shape of cell, either of which can decide the sign of a change."}], "members": [{"member": "n = 0", "r²SCAN+rVV10": 2.55, "PBEsol": 2.14, "LDA": 2.11, "HSE06": 3.69, "dielectric-dependent hybrid": 3.5, "G₀W₀": 3.91}, {"member": "n = 1 in 16 formula units, Ti₁₅BiO₃₁F", "note": "The anatase cell ends in another form in PBEsol than in the LDA, so their values are for different structures, in which some distances differ by about 0.5 Å or more, even at one volume. Its own record lists a doubt.", "r²SCAN+rVV10": 1.71, "PBEsol": 1.42, "LDA": 1.39, "HSE06": 2.61, "dielectric-dependent hybrid": 2.61}, {"member": "n = 1 in 8 formula units, Ti₇BiO₁₅F", "note": "Its own record lists a doubt.", "r²SCAN+rVV10": 1.95, "PBEsol": 1.6, "LDA": 1.54, "HSE06": 2.9, "dielectric-dependent hybrid": 2.89}], "agreement": {"margin": 0.02, "all methods": {"on_each_member's_sign": {"agree": 3, "disagree": 0}, "on_each_pair's_order": {"agree": 3, "disagree": 0}}, "PBEsol against r²SCAN+rVV10": {"on_each_member's_sign": {"agree": 3, "disagree": 0}, "on_each_pair's_order": {"agree": 3, "disagree": 0}, "mean_difference": -0.35, "mean_absolute_difference_as_percent_of_the_mean_size": 16.9, "mean_absolute_difference_in_changes_between_members_as_percent_of_their_mean_size": 14.3}, "LDA against r²SCAN+rVV10": {"on_each_member's_sign": {"agree": 3, "disagree": 0}, "on_each_pair's_order": {"agree": 3, "disagree": 0}, "mean_difference": -0.39, "mean_absolute_difference_as_percent_of_the_mean_size": 18.8, "mean_absolute_difference_in_changes_between_members_as_percent_of_their_mean_size": 14.3}, "HSE06 against r²SCAN+rVV10": {"on_each_member's_sign": {"agree": 3, "disagree": 0}, "on_each_pair's_order": {"agree": 3, "disagree": 0}, "mean_difference": 0.997, "mean_absolute_difference_as_percent_of_the_mean_size": 48.1, "mean_absolute_difference_in_changes_between_members_as_percent_of_their_mean_size": 28.6}, "dielectric-dependent hybrid against r²SCAN+rVV10": {"on_each_member's_sign": {"agree": 3, "disagree": 0}, "on_each_pair's_order": {"agree": 3, "disagree": 0}, "mean_difference": 0.93, "mean_absolute_difference_as_percent_of_the_mean_size": 44.9, "mean_absolute_difference_in_changes_between_members_as_percent_of_their_mean_size": 6.0}}}]}